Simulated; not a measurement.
{"formula": "In5P3S3", "space_group": "Pmm2", "property": "relaxed structure and formation energy", "method": {"name": "r²SCAN+rVV10", "program": "dft", "known_error": "On compounds with a large volume per atom in our tests, it missed measured formation enthalpies by 0.06 eV per atom and volumes by 1.7% on average. Its competing phases and elements may have used any of our builds. Put on one zero, their energies agreed within 0.13 meV per atom in nine of ten, but about one magnetic run in fifty ended in another state."}, "notes": ["A learned potential took the relaxation's first steps, and DFT finished it. No distortion of lower symmetry was looked for, except any that an order of spins or orbitals brings, so the crystal may be unstable against one.", "The hull is built from a list of measured and predicted phases of these elements, in the same method. Most of those were relaxed by a learned potential and then loosely by DFT, which in a few left the potential's cell as it was.", "A label such as In1 counts that element's sites, in the structure's order.", "The formation energy is relative to fcc In, black P (measured enthalpies usually start from red P or else from white P, which lies higher) and orthorhombic S₈.", "Our list of phases has no other structure of this formula, so none was compared.", "The gap in r²SCAN+rVV10 is typically 20 to 30% too narrow, by our tests."], "values": {"formation_energy_eV_per_atom": -0.501, "energy_above_hull_meV_per_atom": 42, "cohesive_energy_eV_per_atom": 3.51, "band_gap_eV": 1.14, "gap_is_direct": true, "least_direct_gap_eV": 1.14, "density_g_per_cm3": 4.39, "volume_Å3_per_atom": 26.23, "magnetic_order": "none", "dimensions_of_bonding": 3, "is_polar": true, "nearest_neighbours_Å": {"In–S": 2.4, "In–P": 2.52}, "neighbours": {"In1": "4 P (2 at 2.53 and 2 at 2.54 Å) [InP₄ tetrahedron, angles 108 to 114°]", "In2": "3 S (1 at 2.40 and 2 at 2.54 Å) and 1 P at 2.55 Å [InS₃P tetrahedron]", "In3": "1 S at 2.50 Å and 3 P (2 at 2.52 and 1 at 2.54 Å) [InSP₃ tetrahedron]", "P1 and P2": "4 In at 2.52 to 2.55 Å", "S1": "2 In at 2.40 Å (104° apart)", "S2": "3 In (1 at 2.50 and 2 at 2.54 Å)"}, "shortest_distances_of_other_pairs_Å": {"In–In": 3.77}, "lowest_mixture_of_other_formulas": [{"formula": "InP", "space_group": "F-43m", "share_of_atoms": 0.545, "formation_energy_eV_per_atom": -0.353, "structure_is_from": "the Materials Project"}, {"formula": "In2S3", "space_group": "I4_1/amd", "share_of_atoms": 0.455, "formation_energy_eV_per_atom": -0.772, "structure_is_from": "the Materials Project"}], "energy_above_that_mixture_meV_per_atom": 42}, "structure": {"cell": {"a": 4.084, "b": 12.206, "c": 5.789}, "sites": [["In", "1a", 0, 0, 0], ["In", "2g", 0, 0.3456, 0.0117], ["In", "2h", 0.5, 0.1722, 0.5046], ["P", "1c", 0.5, 0, 0.2577], ["P", "2g", 0, 0.174, 0.761], ["S", "1b", 0, 0.5, 0.7552], ["S", "2h", 0.5, 0.3451, 0.2736]], "relaxed_in": "r²SCAN+rVV10", "before_relaxation": {"source": "a calculated one, made by putting other elements into a structure from the Materials Project or the Crystallography Open Database and relaxing it with the learned potential PET-OMat", "space_group": "Pmm2", "cell": {"a": 4.147, "b": 12.395, "c": 5.916}, "sites": [["In", "1a", 0, 0, 0], ["In", "2g", 0, 0.3422, 0.0108], ["In", "2h", 0.5, 0.1698, 0.5045], ["P", "1c", 0.5, 0, 0.2551], ["P", "2g", 0, 0.1725, 0.758], ["S", "1b", 0, 0.5, 0.7695], ["S", "2h", 0.5, 0.3396, 0.2684]]}}, "notes_on_the_results": {"notes": ["Through its 4 P, In1 shares corners with 12 In (In–P–In 108 to 112°). Through its 1 P and 3 S, In2 shares corners with 8 In (In–S/P–In 104 to 112°). Through its 3 P and 1 S, In3 shares corners with 11 In (In–P/S–In 108 to 112°).", "The relaxed crystal is itself among the listed phases, one built by analogy.", "No moments survive from a start with parallel spins.", "The band gap is direct, at Γ."]}, "run_times": {"relaxation_and_ground_state": ["r²SCAN+rVV10 single point, 2 runs (11 atoms): 23 s (32 k-points, spin-polarised) and 28 s (140 k-points) on 4 vCPUs (Intel Xeon).", "r²SCAN+rVV10 relaxation (11 atoms, 32 k-points, 5 steps): 19 s on 4 vCPUs (Intel Xeon Platinum 8488C).", "r²SCAN+rVV10 single point with band energies, 2 runs (11 atoms, 32 k-points): 18 s (bands at 4 k-points) and 38 s (bands at 72 k-points) on 4 vCPUs (Intel Xeon).", "Together these used 8.4 vCPU-minutes."]}}